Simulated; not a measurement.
{"series": "Cu adatoms at a B step (with a triangular microfacet) of Cu(111), with a solute in its edge", "what_changes": "the solute", "about": "These values are gathered from the members' own records, and the series may have further members that aren't given here. A pair of members is compared in the methods that have both. The methods disagree on it if two put it in opposite orders, each by more than any stated margin, and it's otherwise too close to tell if one is within that margin. Signs are counted likewise. A percentage is null where the mean size is within the margin. Agreement between methods doesn't show that they're right.", "quantities": [{"quantity": "barrier for hopping along the step's foot, in eV", "methods_and_checks": ["Plane-wave PAW in the DFT code. Sites and paths were searched on a learned potential that was corrected to each member's first method, and were converged in every semilocal one, while any hybrid's values are single points. The steps lie only four to six rows apart, and wider terraces weren't tried. That, the slab's thinness and its k-mesh can each move a small value by a large part of itself. A barrier for hopping is the highest saddle on the lowest route that was found from the adatom's lowest site to a copy of it, less that site's energy. Against 5 measured barriers along steps, r²SCAN+rVV10's median error is 35% (0.27 eV), and against 10 measured Ehrlich–Schwoebel barriers it is 0.15 eV (120% of their mean size), with 0.68 eV the worst. PBEsol's are 39% and 136%, and RPBE's 30% and 98%. Always guessing the median measured value would err by 18% and 0.05 eV (44%), so both miss our marks. It was noticed afterwards that one measured descent probably counts from a trap at the step's brink. Counted so, r²SCAN+rVV10's median error falls to 0.10 eV (85%), which still misses. Real steps have kinks, at which descent can be easier."], "members": [{"member": "none", "r²SCAN+rVV10": 0.347, "PBEsol": 0.352, "RPBE": 0.293}, {"member": "Mg", "note": "Its own record lists a doubt, and the adatom is only metastable on the surface.", "r²SCAN+rVV10": 0.44, "PBEsol": 0.452, "RPBE": 0.435}, {"member": "Al", "r²SCAN+rVV10": 0.381, "PBEsol": 0.388, "RPBE": 0.331}, {"member": "Si", "r²SCAN+rVV10": 0.529, "PBEsol": 0.519, "RPBE": 0.461}, {"member": "Ti", "note": "Its own record lists a doubt.", "PBEsol": 0.667, "r²SCAN+rVV10": 0.718, "RPBE": 0.561}, {"member": "Mn", "PBEsol": 0.495, "r²SCAN+rVV10": 0.555, "RPBE": 0.422}, {"member": "Co", "note": "Its own record lists a doubt.", "PBEsol": 0.385, "r²SCAN+rVV10": 0.405, "RPBE": 0.306}, {"member": "Ni", "r²SCAN+rVV10": 0.426, "PBEsol": 0.43, "RPBE": 0.37}, {"member": "Zn", "r²SCAN+rVV10": 0.378, "PBEsol": 0.383, "RPBE": 0.319}, {"member": "Ge", "r²SCAN+rVV10": 0.427, "PBEsol": 0.411, "RPBE": 0.343}, {"member": "Ru", "PBEsol": 0.397, "r²SCAN+rVV10": 0.444, "RPBE": 0.31}, {"member": "Ag", "note": "Its own record lists a doubt, and the adatom is only metastable on the surface.", "r²SCAN+rVV10": 0.559, "PBEsol": 0.553, "RPBE": 0.464}, {"member": "In", "note": "Its own record lists a doubt, and the adatom is only metastable on the surface.", "r²SCAN+rVV10": 0.374, "PBEsol": 0.386, "RPBE": 0.31}, {"member": "Sn", "note": "Its own record lists a doubt, and the adatom is only metastable on the surface.", "r²SCAN+rVV10": 0.36, "PBEsol": 0.378, "RPBE": 0.299}, {"member": "Ta", "note": "Its own record lists a doubt, and the adatom is only metastable on the surface.", "r²SCAN+rVV10": 0.679, "PBEsol": 0.684, "RPBE": 0.548}, {"member": "W", "note": "Its own record lists a doubt.", "PBEsol": 0.555, "r²SCAN+rVV10": 0.636, "RPBE": 0.494}], "agreement": {"margin": 0.02, "all methods": {"on_each_member's_sign": {"agree": 16, "disagree": 0}, "on_each_pair's_order": {"agree": 88, "disagree": 3, "too_close_to_tell": 29}}, "PBEsol against r²SCAN+rVV10": {"on_each_member's_sign": {"agree": 16, "disagree": 0}, "on_each_pair's_order": {"agree": 94, "disagree": 1, "too_close_to_tell": 25}, "mean_difference": -0.0139, "mean_absolute_difference_as_percent_of_the_mean_size": 4.7, "mean_absolute_difference_in_changes_between_members_as_percent_of_their_mean_size": 24.4}, "RPBE against r²SCAN+rVV10": {"on_each_member's_sign": {"agree": 16, "disagree": 0}, "on_each_pair's_order": {"agree": 90, "disagree": 3, "too_close_to_tell": 27}, "mean_difference": -0.087, "mean_absolute_difference_as_percent_of_the_mean_size": 18.2, "mean_absolute_difference_in_changes_between_members_as_percent_of_their_mean_size": 36.3}}}, {"quantity": "Ehrlich–Schwoebel barrier, by a hop, in eV", "methods_and_checks": ["Plane-wave PAW in the DFT code. Sites and paths were searched on a learned potential that was corrected to each member's first method, and were converged in every semilocal one, while any hybrid's values are single points. The steps lie only four to six rows apart, and wider terraces weren't tried. That, the slab's thinness and its k-mesh can each move a small value by a large part of itself. An Ehrlich–Schwoebel barrier is the descent's saddle less that of the terrace's hop. Against 5 measured barriers along steps, r²SCAN+rVV10's median error is 35% (0.27 eV), and against 10 measured Ehrlich–Schwoebel barriers it is 0.15 eV (120% of their mean size), with 0.68 eV the worst. PBEsol's are 39% and 136%, and RPBE's 30% and 98%. Always guessing the median measured value would err by 18% and 0.05 eV (44%), so both miss our marks. It was noticed afterwards that one measured descent probably counts from a trap at the step's brink. Counted so, r²SCAN+rVV10's median error falls to 0.10 eV (85%), which still misses. Real steps have kinks, at which descent can be easier."], "members": [{"member": "none", "r²SCAN+rVV10": 0.499, "PBEsol": 0.477, "RPBE": 0.333}, {"member": "Mg", "note": "Its own record lists a doubt, and the adatom is only metastable on the surface.", "r²SCAN+rVV10": 0.45, "PBEsol": 0.432, "RPBE": 0.23}, {"member": "Al", "r²SCAN+rVV10": 0.411, "PBEsol": 0.383, "RPBE": 0.187}, {"member": "Si", "r²SCAN+rVV10": 0.344, "PBEsol": 0.297, "RPBE": 0.142}, {"member": "Ti", "note": "Its own record lists a doubt.", "PBEsol": 0.229, "r²SCAN+rVV10": 0.166, "RPBE": -0.01}, {"member": "Mn", "PBEsol": 0.418, "r²SCAN+rVV10": 0.474, "RPBE": 0.243}, {"member": "Co", "note": "Its own record lists a doubt.", "PBEsol": 0.255, "r²SCAN+rVV10": 0.36, "RPBE": 0.145}, {"member": "Ni", "r²SCAN+rVV10": 0.333, "PBEsol": 0.309, "RPBE": 0.186}, {"member": "Zn", "r²SCAN+rVV10": 0.548, "PBEsol": 0.531, "RPBE": 0.362}, {"member": "Ge", "r²SCAN+rVV10": 0.583, "PBEsol": 0.544, "RPBE": 0.399}, {"member": "Ru", "PBEsol": 0.107, "r²SCAN+rVV10": 0.149, "RPBE": -0.005}, {"member": "Ag", "note": "Its own record lists a doubt, and the adatom is only metastable on the surface.", "r²SCAN+rVV10": 0.611, "PBEsol": 0.583, "RPBE": 0.43}, {"member": "In", "note": "Its own record lists a doubt, and the adatom is only metastable on the surface.", "r²SCAN+rVV10": 0.461, "PBEsol": 0.458, "RPBE": 0.33}, {"member": "Sn", "note": "Its own record lists a doubt, and the adatom is only metastable on the surface.", "r²SCAN+rVV10": 0.658, "PBEsol": 0.621, "RPBE": 0.486}, {"member": "Ta", "note": "Its own record lists a doubt, and the adatom is only metastable on the surface.", "r²SCAN+rVV10": -0.034, "PBEsol": -0.041, "RPBE": -0.23}, {"member": "W", "note": "Its own record lists a doubt.", "PBEsol": -0.184, "r²SCAN+rVV10": -0.012, "RPBE": -0.255}], "agreement": {"margin": 0.02, "all methods": {"on_each_member's_sign": {"agree": 13, "disagree": 0, "too_close_to_tell": 3}, "on_each_pair's_order": {"agree": 109, "disagree": 2, "too_close_to_tell": 9}}, "PBEsol against r²SCAN+rVV10": {"on_each_member's_sign": {"agree": 15, "disagree": 0, "too_close_to_tell": 1}, "on_each_pair's_order": {"agree": 110, "disagree": 2, "too_close_to_tell": 8}, "mean_difference": -0.0364, "mean_absolute_difference_as_percent_of_the_mean_size": 11.6, "mean_absolute_difference_in_changes_between_members_as_percent_of_their_mean_size": 20.6}, "RPBE against r²SCAN+rVV10": {"on_each_member's_sign": {"agree": 13, "disagree": 0, "too_close_to_tell": 3}, "on_each_pair's_order": {"agree": 110, "disagree": 2, "too_close_to_tell": 8}, "mean_difference": -0.189, "mean_absolute_difference_as_percent_of_the_mean_size": 49.7, "mean_absolute_difference_in_changes_between_members_as_percent_of_their_mean_size": 15.6}}}, {"quantity": "Ehrlich–Schwoebel barrier, by exchange, in eV", "methods_and_checks": ["Plane-wave PAW in the DFT code. Sites and paths were searched on a learned potential that was corrected to each member's first method, and were converged in every semilocal one, while any hybrid's values are single points. The steps lie only four to six rows apart, and wider terraces weren't tried. That, the slab's thinness and its k-mesh can each move a small value by a large part of itself. An Ehrlich–Schwoebel barrier is the descent's saddle less that of the terrace's hop. Against 5 measured barriers along steps, r²SCAN+rVV10's median error is 35% (0.27 eV), and against 10 measured Ehrlich–Schwoebel barriers it is 0.15 eV (120% of their mean size), with 0.68 eV the worst. PBEsol's are 39% and 136%, and RPBE's 30% and 98%. Always guessing the median measured value would err by 18% and 0.05 eV (44%), so both miss our marks. It was noticed afterwards that one measured descent probably counts from a trap at the step's brink. Counted so, r²SCAN+rVV10's median error falls to 0.10 eV (85%), which still misses. Real steps have kinks, at which descent can be easier."], "members": [{"member": "none", "r²SCAN+rVV10": 0.165, "PBEsol": 0.154, "RPBE": 0.151}, {"member": "Mg", "note": "Its own record lists a doubt, and the adatom is only metastable on the surface.", "r²SCAN+rVV10": -0.071, "PBEsol": -0.095, "RPBE": -0.137}, {"member": "Al", "r²SCAN+rVV10": 0.03, "PBEsol": 0.005, "RPBE": 0.014}, {"member": "Si", "r²SCAN+rVV10": 0.177, "PBEsol": 0.138, "RPBE": 0.164}, {"member": "Ti", "note": "Its own record lists a doubt.", "PBEsol": -0.218, "r²SCAN+rVV10": -0.276, "RPBE": -0.277}, {"member": "Mn", "PBEsol": -0.069, "r²SCAN+rVV10": -0.075, "RPBE": -0.079}, {"member": "Co", "note": "Its own record lists a doubt.", "PBEsol": 0.005, "r²SCAN+rVV10": -0.034, "RPBE": -0.018}, {"member": "Ni", "r²SCAN+rVV10": 0.134, "PBEsol": 0.12, "RPBE": 0.132}, {"member": "Zn", "r²SCAN+rVV10": 0.077, "PBEsol": 0.064, "RPBE": 0.055}, {"member": "Ge", "r²SCAN+rVV10": 0.203, "PBEsol": 0.17, "RPBE": 0.177}, {"member": "Ru", "PBEsol": -0.19, "r²SCAN+rVV10": -0.181, "RPBE": -0.148}, {"member": "Ag", "note": "Its own record lists a doubt, and the adatom is only metastable on the surface.", "r²SCAN+rVV10": -0.021, "PBEsol": -0.035, "RPBE": -0.001}, {"member": "In", "note": "Its own record lists a doubt, and the adatom is only metastable on the surface.", "r²SCAN+rVV10": -0.03, "PBEsol": -0.049, "RPBE": -0.017}, {"member": "Sn", "note": "Its own record lists a doubt, and the adatom is only metastable on the surface.", "r²SCAN+rVV10": 0.077, "PBEsol": 0.043, "RPBE": 0.068}, {"member": "Ta", "note": "Its own record lists a doubt, and the adatom is only metastable on the surface.", "r²SCAN+rVV10": -0.171, "PBEsol": -0.203, "RPBE": -0.262}, {"member": "W", "note": "Its own record lists a doubt.", "PBEsol": -0.38, "r²SCAN+rVV10": -0.296, "RPBE": -0.317}], "agreement": {"margin": 0.02, "all methods": {"on_each_member's_sign": {"agree": 12, "disagree": 0, "too_close_to_tell": 4}, "on_each_pair's_order": {"agree": 103, "disagree": 0, "too_close_to_tell": 17}}, "PBEsol against r²SCAN+rVV10": {"on_each_member's_sign": {"agree": 14, "disagree": 0, "too_close_to_tell": 2}, "on_each_pair's_order": {"agree": 107, "disagree": 0, "too_close_to_tell": 13}, "mean_difference": -0.0155, "mean_absolute_difference_as_percent_of_the_mean_size": 22.5, "mean_absolute_difference_in_changes_between_members_as_percent_of_their_mean_size": 18.4}, "RPBE against r²SCAN+rVV10": {"on_each_member's_sign": {"agree": 12, "disagree": 0, "too_close_to_tell": 4}, "on_each_pair's_order": {"agree": 107, "disagree": 0, "too_close_to_tell": 13}, "mean_difference": -0.0127, "mean_absolute_difference_as_percent_of_the_mean_size": 18.2, "mean_absolute_difference_in_changes_between_members_as_percent_of_their_mean_size": 18.2}}}, {"quantity": "energy at the step's foot, from the terrace, in eV", "methods_and_checks": ["Plane-wave PAW in the DFT code. Sites and paths were searched on a learned potential that was corrected to each member's first method, and were converged in every semilocal one, while any hybrid's values are single points. The steps lie only four to six rows apart, and wider terraces weren't tried. That, the slab's thinness and its k-mesh can each move a small value by a large part of itself. It is negative where the step's foot binds the adatom more strongly than the terrace does. It wasn't checked against measurements."], "members": [{"member": "none", "r²SCAN+rVV10": -0.701, "PBEsol": -0.697, "RPBE": -0.507}, {"member": "Mg", "note": "Its own record lists a doubt, and the adatom is only metastable on the surface.", "r²SCAN+rVV10": -0.606, "PBEsol": -0.599, "RPBE": -0.464}, {"member": "Al", "r²SCAN+rVV10": -0.689, "PBEsol": -0.689, "RPBE": -0.551}, {"member": "Si", "r²SCAN+rVV10": -0.657, "PBEsol": -0.662, "RPBE": -0.484}, {"member": "Ti", "note": "Its own record lists a doubt.", "PBEsol": -0.764, "r²SCAN+rVV10": -0.786, "RPBE": -0.632}, {"member": "Mn", "PBEsol": -0.654, "r²SCAN+rVV10": -0.639, "RPBE": -0.488}, {"member": "Co", "note": "Its own record lists a doubt.", "PBEsol": -0.79, "r²SCAN+rVV10": -0.734, "RPBE": -0.579}, {"member": "Ni", "r²SCAN+rVV10": -0.783, "PBEsol": -0.781, "RPBE": -0.598}, {"member": "Zn", "r²SCAN+rVV10": -0.673, "PBEsol": -0.663, "RPBE": -0.486}, {"member": "Ge", "r²SCAN+rVV10": -0.585, "PBEsol": -0.587, "RPBE": -0.402}, {"member": "Ru", "PBEsol": -0.934, "r²SCAN+rVV10": -0.863, "RPBE": -0.702}, {"member": "Ag", "note": "Its own record lists a doubt, and the adatom is only metastable on the surface.", "r²SCAN+rVV10": -0.626, "PBEsol": -0.632, "RPBE": -0.435}, {"member": "In", "note": "Its own record lists a doubt, and the adatom is only metastable on the surface.", "r²SCAN+rVV10": -0.638, "PBEsol": -0.636, "RPBE": -0.469}, {"member": "Sn", "note": "Its own record lists a doubt, and the adatom is only metastable on the surface.", "r²SCAN+rVV10": -0.582, "PBEsol": -0.587, "RPBE": -0.404}, {"member": "Sb", "note": "Its own record lists a doubt, and the adatom is only metastable on the surface.", "r²SCAN+rVV10": -0.487, "PBEsol": -0.501, "RPBE": -0.328}, {"member": "Ta", "note": "Its own record lists a doubt, and the adatom is only metastable on the surface.", "r²SCAN+rVV10": -0.935, "PBEsol": -0.927, "RPBE": -0.765}, {"member": "W", "note": "Its own record lists a doubt.", "PBEsol": -1.019, "r²SCAN+rVV10": -1.007, "RPBE": -0.849}, {"member": "Bi", "note": "Its own record lists a doubt, and the adatom is only metastable on the surface.", "r²SCAN+rVV10": -0.532, "PBEsol": -0.494, "RPBE": -0.395}], "agreement": {"margin": 0.02, "all methods": {"on_each_member's_sign": {"agree": 18, "disagree": 0}, "on_each_pair's_order": {"agree": 129, "disagree": 2, "too_close_to_tell": 22}}, "PBEsol against r²SCAN+rVV10": {"on_each_member's_sign": {"agree": 18, "disagree": 0}, "on_each_pair's_order": {"agree": 135, "disagree": 1, "too_close_to_tell": 17}, "mean_difference": -0.00517, "mean_absolute_difference_as_percent_of_the_mean_size": 2.2, "mean_absolute_difference_in_changes_between_members_as_percent_of_their_mean_size": 16.5}, "RPBE against r²SCAN+rVV10": {"on_each_member's_sign": {"agree": 18, "disagree": 0}, "on_each_pair's_order": {"agree": 134, "disagree": 0, "too_close_to_tell": 19}, "mean_difference": 0.166, "mean_absolute_difference_as_percent_of_the_mean_size": 23.8, "mean_absolute_difference_in_changes_between_members_as_percent_of_their_mean_size": 13.8}}}, {"quantity": "adsorption energy at the step's foot, in eV", "methods_and_checks": ["Plane-wave PAW in the DFT code. Sites and paths were searched on a learned potential that was corrected to each member's first method, and were converged in every semilocal one, while any hybrid's values are single points. The steps lie only four to six rows apart, and wider terraces weren't tried. That, the slab's thinness and its k-mesh can each move a small value by a large part of itself. An adsorption energy is from the clean slab and the free atom, and is negative where the atom binds. Against 26 measured adsorption energies of metal atoms, nearly all on metals, r²SCAN+rVV10's median error is 26% (0.53 eV; always guessing the measured median gives 15%), and it binds too strongly in 21. That misses our mark of 10%."], "members": [{"member": "none", "r²SCAN+rVV10": -3.869, "PBEsol": -3.803, "RPBE": -2.826}, {"member": "Mg", "note": "Its own record lists a doubt, and the adatom is only metastable on the surface.", "r²SCAN+rVV10": -3.762, "PBEsol": -3.709, "RPBE": -2.812}, {"member": "Al", "r²SCAN+rVV10": -3.848, "PBEsol": -3.793, "RPBE": -2.875}, {"member": "Si", "r²SCAN+rVV10": -3.817, "PBEsol": -3.765, "RPBE": -2.808}, {"member": "Ti", "note": "Its own record lists a doubt.", "PBEsol": -3.851, "r²SCAN+rVV10": -3.929, "RPBE": -2.93}, {"member": "Mn", "PBEsol": -3.781, "r²SCAN+rVV10": -3.816, "RPBE": -2.841}, {"member": "Co", "note": "Its own record lists a doubt.", "PBEsol": -3.864, "r²SCAN+rVV10": -3.96, "RPBE": -2.87}, {"member": "Ni", "r²SCAN+rVV10": -3.914, "PBEsol": -3.853, "RPBE": -2.882}, {"member": "Zn", "r²SCAN+rVV10": -3.827, "PBEsol": -3.762, "RPBE": -2.811}, {"member": "Ge", "r²SCAN+rVV10": -3.734, "PBEsol": -3.678, "RPBE": -2.713}, {"member": "Ru", "PBEsol": -3.95, "r²SCAN+rVV10": -3.971, "RPBE": -2.951}, {"member": "Ag", "note": "Its own record lists a doubt, and the adatom is only metastable on the surface.", "r²SCAN+rVV10": -3.803, "PBEsol": -3.746, "RPBE": -2.761}, {"member": "In", "note": "Its own record lists a doubt, and the adatom is only metastable on the surface.", "r²SCAN+rVV10": -3.787, "PBEsol": -3.723, "RPBE": -2.774}, {"member": "Sn", "note": "Its own record lists a doubt, and the adatom is only metastable on the surface.", "r²SCAN+rVV10": -3.731, "PBEsol": -3.675, "RPBE": -2.709}, {"member": "Sb", "note": "Its own record lists a doubt, and the adatom is only metastable on the surface.", "r²SCAN+rVV10": -3.618, "PBEsol": -3.567, "RPBE": -2.612}, {"member": "Ta", "note": "Its own record lists a doubt, and the adatom is only metastable on the surface.", "r²SCAN+rVV10": -4.067, "PBEsol": -3.997, "RPBE": -3.056}, {"member": "W", "note": "Its own record lists a doubt.", "PBEsol": -4.077, "r²SCAN+rVV10": -4.143, "RPBE": -3.136}, {"member": "Bi", "note": "Its own record lists a doubt, and the adatom is only metastable on the surface.", "r²SCAN+rVV10": -3.666, "PBEsol": -3.56, "RPBE": -2.677}], "agreement": {"margin": 0.02, "all methods": {"on_each_member's_sign": {"agree": 18, "disagree": 0}, "on_each_pair's_order": {"agree": 128, "disagree": 4, "too_close_to_tell": 21}}, "PBEsol against r²SCAN+rVV10": {"on_each_member's_sign": {"agree": 18, "disagree": 0}, "on_each_pair's_order": {"agree": 137, "disagree": 0, "too_close_to_tell": 16}, "mean_difference": 0.0616, "mean_absolute_difference_as_percent_of_the_mean_size": 1.6, "mean_absolute_difference_in_changes_between_members_as_percent_of_their_mean_size": 13.6}, "RPBE against r²SCAN+rVV10": {"on_each_member's_sign": {"agree": 18, "disagree": 0}, "on_each_pair's_order": {"agree": 131, "disagree": 4, "too_close_to_tell": 18}, "mean_difference": 1.01, "mean_absolute_difference_as_percent_of_the_mean_size": 26.3, "mean_absolute_difference_in_changes_between_members_as_percent_of_their_mean_size": 22.1}}}]}